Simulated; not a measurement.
{"formula": "Mg2SnGeN4", "space_group": "Pmn2_1", "property": "surface energy and band edges", "of": {"face": "(1 1 0)", "termination": "GeN, with MgN at 0.35 Å beneath it as cut"}, "method": {"name": "r²SCAN on a slab, with HSE06 for the band edges that are marked so", "program": "dft", "known_error": "In our tests on ten faces, ionisation energies were on average 0.4 eV off in HSE06 and 0.8 in r²SCAN, and up to 1.1 and 1.7 too low (MgO), and seven faces' affinities 0.3 and 0.4 eV off on average, and up to 0.9 and 1.2; the surface energy is untested."}, "notes": ["The band edges are the crystal's own, and leave out the face's states in the gap.", "The cut breaks 8.6 Mg–N (2.05 to 2.08 Å) and 4.3 Ge–N (1.88 Å) bonds per nm², for the two new faces together.", "The slab is bare and stoichiometric. A learned potential (PET-OMat) chose its cut and starting positions, from which r²SCAN relaxed it, with its middle held. A reconstruction may have been missed.", "The values leave out spin–orbit coupling.", "The remaining notes are on the crystal's structure and ground state.", "The gap in r²SCAN is typically 20 to 30% too narrow, by our tests."], "values": {"surface_energy_J_per_m2": 1.7, "ionisation_energy_eV": 5.49, "electron_affinity_eV": 3.55, "ionisation_energy_hse06_eV": 5.98, "electron_affinity_hse06_eV": 3.24, "gap_at_face_eV": 1.54, "filled_surface_states_above_valence_top_eV": 0.4, "tensile_surface_stress_averaged_over_directions_N_per_m": -0.3, "outer_atoms_move_out_from_slab_middle_A": {"Ge": -0.34, "N": 0.01}}, "structure": {"cell": {"a": 6.532, "b": 5.856, "c": 5.329}, "sites": [["Mg", "4b", 0.249, 0.1658, 0], ["Sn", "2a", 0, 0.3462, 0.4962], ["Ge", "2a", 0, 0.6665, 0.9935], ["N", "2a", 0, 0.364, 0.1066], ["N", "2a", 0, 0.6693, 0.6445], ["N", "4b", 0.2337, 0.824, 0.1063]], "relaxed_in": "r²SCAN", "starting_structure": "a calculated one from the Alexandria database", "slab": {"atoms": 80, "thickness_A": 21.8, "surface_cell": {"a": 5.33, "b": 8.77, "gamma": 90.0}}}, "ground_state": {"method": "r²SCAN", "program": "dft", "energy_above_hull_meV_per_atom": 19, "magnetic_order": "none"}, "notes_on_the_results": {"notes": ["Another cut of this face gives 1.76 J/m²."]}, "run_times": {"this_property": ["The learned potential PET-OMat, first guess at the structure, which DFT may not use (16 atoms): 11 s on 4 vCPUs (AMD EPYC).", "The learned potential PET-OMat, screening and relaxations of candidate slabs, 4 runs (at most 128 atoms): from 88 s (1 face) to 5.1 min (13 faces) on 16 vCPUs, summing to 11 min.", "r²SCAN relaxation in a fixed cell, 2 runs (cell with vacuum): 66 s (32 atoms, 12 k-points, 4 steps) and 90 s (48 atoms, 8 k-points, 5 steps) on 4 vCPUs (Intel Xeon).", "r²SCAN single point, 4 runs: from 12 s (16 atoms, 80 k-points) to 43 s (48 atoms, 12 k-points, cell with vacuum) on 4 vCPUs, summing to 1.7 min.", "r²SCAN relaxation in a fixed cell, 4 runs (cell with vacuum): from 22 s (48 atoms, 12 k-points, 4 steps) to 2.2 min (80 atoms, 8 k-points, 4 steps) on 16 vCPUs (Intel Xeon), summing to 4.3 min.", "r²SCAN single point, 11 runs: from 20 s (48 atoms, 16 k-points, cell with vacuum) to 3.0 min (48 atoms, 110 k-points, cell with vacuum) on 16 vCPUs (Intel Xeon), summing to 13 min.", "r²SCAN single point, 5 runs: from 17 s (16 atoms, 4×4×4 k-mesh) to 41 s (48 atoms, 6 k-points, cell with vacuum) on 4 vCPUs (Intel Xeon), summing to 2.2 min.", "r²SCAN single point with band energies, 3 runs (bands at 22 k-points, cell with vacuum): from 79 s (48 atoms, 16 k-points) to 4.3 min (80 atoms, 24 k-points) on 16 vCPUs (Intel Xeon), summing to 7.9 min.", "r²SCAN single point with band energies, 2 runs (16 atoms, bands at 1 k-point): 11 s (36 k-points) and 13 s (54 k-points) on 4 vCPUs (Intel Xeon).", "HSE06 single point with band energies (16 atoms, 54 k-points, bands at 2 k-points): 23 s on 16 vCPUs (Intel Xeon).", "HSE06 single point, 3 runs (cell with vacuum): from 63 s (32 atoms, 6 k-points) to 3.3 min (48 atoms, 8 k-points) on 16 vCPUs (Intel Xeon), summing to 6.1 min.", "Together these used 12 vCPU-hours.", "These runs were for 5 cuts of its faces together."]}}